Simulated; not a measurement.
{"material": "amorphous C₄₄Si₃₆H₂₀ at 2.317 g/cm³", "nominal_atomic_percent": {"C": 44.0, "H": 20.0, "Si": 36.0}, "how_its_cells_were_made": "Learned potentials (NEPs) cooled 6 melts of about 118 atoms (starting temperature 3600 to 4000 K) at 7.9 to 34 K/ps, at the stated density. Of several coolings of each, the amorphous one of lowest energy was annealed by the learned potential PET-MAD. The amorphous ones were 6 from the NEP fitted to PBEsol. VASP, in r²SCAN+rVV10 without spin, then relaxed each glass's atoms at 0 K. Springs hindered gas molecules from forming while it was hot. The density is an input. So fast a quench leaves far more dangling bonds than a real film has, and the composition may really crystallise or unmix.", "cell": "Number 4 of 6. One cell's values scatter about the glass's.", "atoms_in_the_cell": {"C": 52, "H": 24, "Si": 43}, "structure": {"method": "A learned potential's quench, last relaxed in r²SCAN+rVV10 by our DFT code.", "cubic_cell_side_angstrom": 10.998, "positions_angstrom": {"C": [[7.75, 1.62, 5.71], [0.56, 5.34, 8.79], [5.99, 10.34, 9.83], [2.77, 6.78, 3.71], [3.75, 5.26, 1.5], [3.61, 8.5, 8.34], [6.01, 7.49, 6.54], [2.44, 3.8, 4.07], [1.74, 7.7, 0.01], [4.13, 3.08, 8.9], [8.94, 8.52, 2.78], [8.67, 6.68, 8.14], [6.36, 4.61, 10.27], [3.28, 9.37, 2.12], [5.61, 10.74, 6.87], [7.74, 4.4, 10.99], [0.89, 9.19, 4.61], [4.36, 2.5, 6.16], [7.29, 2.0, 8.59], [5.59, 2.82, 1.34], [2.06, 2.29, 1.48], [6.26, 10.13, 1.97], [4.79, 7.89, 0.2], [5.65, 7.42, 3.2], [3.65, 3.55, 10.06], [0.06, 9.17, 8.83], [3.39, 5.56, 6.52], [2.54, 0.29, 9.4], [9.51, 3.79, 7.11], [7.12, 9.18, 4.71], [10.51, 1.61, 9.21], [5.4, 4.67, 4.14], [10.76, 0.61, 6.74], [3.81, 8.81, 5.6], [8.22, 1.29, 0.47], [1.48, 3.08, 6.89], [0.34, 10.49, 1.86], [5.1, 1.47, 3.92], [6.5, 4.39, 7.11], [1.75, 1.19, 4.42], [0.59, 5.65, 5.76], [3.29, 10.69, 2.47], [10.24, 3.26, 4.39], [2.86, 0.43, 8.02], [2.62, 10.11, 10.26], [8.99, 4.01, 10.12], [8.27, 5.92, 5.07], [8.9, 0.51, 3.28], [7.63, 3.28, 3.1], [9.77, 10.83, 4.38], [8.25, 9.95, 7.5], [5.19, 1.41, 0.9]], "H": [[2.58, 3.53, 10.26], [3.43, 5.95, 9.91], [0.85, 7.07, 0.1], [5.69, 7.36, 10.84], [9.02, 8.13, 1.76], [10.44, 2.09, 1.66], [10.44, 3.59, 3.36], [0.11, 1.98, 10.06], [1.04, 4.78, 1.89], [0.93, 4.81, 9.68], [10.08, 8.31, 6.4], [8.05, 6.85, 9.03], [7.49, 5.8, 2.55], [6.32, 5.61, 9.82], [2.94, 2.0, 0.91], [9.85, 4.06, 10.81], [7.97, 5.31, 0.56], [10.69, 9.16, 9.88], [4.41, 1.36, 0.14], [2.08, 6.67, 2.87], [1.25, 2.39, 0.74], [2.31, 1.23, 9.91], [0.46, 6.74, 5.85], [0.65, 6.41, 9.02]], "Si": [[6.73, 0.12, 8.38], [1.72, 0.74, 2.56], [4.84, 4.19, 0.36], [4.97, 0.4, 2.46], [3.44, 2.17, 4.58], [10.54, 9.43, 3.39], [5.46, 8.25, 4.83], [7.7, 10.02, 3.13], [2.31, 4.04, 2.2], [3.14, 2.26, 7.51], [3.34, 6.67, 0.22], [6.83, 9.31, 6.51], [1.56, 4.94, 7.23], [2.3, 5.48, 4.92], [9.91, 4.78, 5.49], [1.04, 2.84, 4.91], [4.14, 7.34, 6.93], [7.83, 2.95, 7.01], [2.47, 8.47, 4.43], [6.02, 3.47, 8.77], [1.94, 8.64, 9.33], [0.54, 10.95, 5.13], [4.51, 9.25, 9.91], [7.82, 7.56, 3.96], [5.76, 3.04, 3.2], [9.5, 8.47, 7.76], [7.48, 2.96, 1.25], [4.91, 4.33, 6.03], [6.55, 0.18, 0.37], [5.1, 8.64, 1.88], [10.83, 2.4, 7.46], [5.79, 1.22, 5.69], [4.46, 5.99, 3.12], [9.65, 5.02, 8.57], [1.81, 9.43, 0.89], [8.63, 2.16, 4.12], [7.33, 6.13, 6.77], [0.1, 0.01, 8.41], [8.73, 2.12, 9.81], [9.0, 0.12, 6.13], [9.75, 0.77, 1.62], [3.87, 10.0, 7.13], [7.27, 4.97, 3.78]]}}, "density": {"method": "It's an input.", "g_per_cm3": 2.32}, "pressure": {"method": "The static pressure at that density, in r²SCAN+rVV10 by our DFT code.", "known_error": "It was within 1.5 GPa of VASP's in 19 films. It depends on the quench, and isn't a prediction of a deposited film's stress.", "gpa": -6.4}, "thermal_conductivity": {"method": "Calculated by the harmonic theory of Allen and Feldman, in r²SCAN+rVV10 without spin, by our plane-wave PAW DFT code. That relaxed the cell's atoms again at its volume, to 0.003 eV/Å, and found its force constants by perturbation theory, at 500 eV and the k-point (¼, ¼, ¼). They were interpolated to 4×4×4 wavevectors, with the long-ranged forces of the Born charges. A mode's diffusivity sums its couplings to the others by the heat flux, and we gave that sum's delta function a Gaussian's standard deviation of 1.7 meV, which is four spacings of the lower half of the modes. The modes have Bose–Einstein statistics, and the structure is frozen at every temperature. Anharmonicity, the long free paths of sound waves, any electrons' heat and a film's interfaces are left out.", "known_error": "It failed its check, and can read far too low. For 17 films of silicon nitride, silicon and carbon at room temperature, it gave a median 0.7 of the measured value, and 0.4 to 1.0 for eight in ten. It told them apart no better than one constant does. Hydrogenated silicon came out at a third of the measured value, and a bulk diamond-like carbon at under a tenth. Three carbon films read 0.8 to 1.5 at room temperature, and 0.4 to 0.9 at 100 K.", "cautions": ["Some of these results are doubtful; see the notes after them."], "at_300_k_w_per_m_k": 1.01, "along_x_y_and_z_at_300_k_w_per_m_k": [1.08, 1.01, 0.941], "by_temperature_w_per_m_k": {"100 K": 0.402, "150 K": 0.631, "200 K": 0.799, "250 K": 0.92, "300 K": 1.01, "400 K": 1.12, "500 K": 1.18, "600 K": 1.22}, "notes_on_the_results": {"cautions": ["In this cell, halving or doubling the Gaussian changes the value at 100 K by 18%."]}}, "dielectric_response": {"method": "Perturbation theory in r²SCAN+rVV10 by our DFT code, on a shifted 2×2×2 mesh, with the ions' part from the harmonic modes at Γ. One soft mode can dominate that part in a cell.", "known_error": "These weren't checked against measurements, and defect levels in a quenched cell's gap can inflate them. In 16 cells the electronic constant was a median 7% above that of a method in VASP, and the static one 11%.", "electronic_dielectric_constant": 5.93, "static_dielectric_constant": 9.29, "mean_born_charges_e": {"C": -2.03, "H": -0.11, "Si": 2.51}}, "run_times": ["r²SCAN+rVV10 relaxation, perturbation theory with a field and Allen–Feldman sums in our DFT code (119 atoms): 706 s on 16 vCPUs (AMD EPYC)."]}